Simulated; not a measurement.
{"material": "amorphous Hf₈₅W₁₅ oxide", "family": "optical oxide films and glasses", "design": {"base": "Hf", "second": "W", "second_percent": 15, "third": null, "third_percent": 0, "fourth": null, "fourth_percent": 0}, "nominal_atomic_percent": {"Hf": 26.98, "O": 68.25, "W": 4.76}, "method": "One cell of this glass, which learned potentials quenched from the melt and DFT then relaxed. One cell's values scatter about the glass's. Springs kept the hot anions from pairing. So fast a quench leaves more disorder than a real glass has, and the composition may really crystallise or unmix. VASP then calculated the cells in r²SCAN+rVV10 at one k-point, without spin. A cell counts as relaxed if no force is over 0.15 eV/Å. A learned potential proposes how the ions follow a strain or a field, and directions in which it slides are pinned. That can leave one cell's modulus a fifth too high. The moduli are Voigt's averages, an upper bound. Neighbours are counted within 1.32 times the cation's usual distance to its three nearest anions, and their means are over the cations. The mean bond length averages each kind of bond's median. The formation energy is from the elements' crystals and molecules, whose runs had their own cutoff and k-meshes, with no correction. The electrons' responses are plain r²SCAN's. The spectrum is of independent electrons on a finer mesh, with the empty bands raised by HSE06's shift. Tauc's line is fitted where α is 30,000 to 200,000 per cm, and no gap is given where it ends well below the cells' lowest transitions. The index is at 633 nm, from ε∞ in a finite field, with that spectrum's dispersion.", "check_against_measurements": {"summary": "Against measurements on dense films and bulk glasses of oxides and oxynitrides, this method's mean error, and its root-mean-square error in a change, were: density 1% low and 5% (45 cases); Young's modulus 18% low and 21% (29 cases); index 1% high and 3% (34 cases); dielectric constant κ 3% low and 37% (76 cases); Tauc gap 13% low and 23% (31 cases, and 1 with no value). Over amorphous materials of all sorts, they were 1% high and 2% for 50 bond lengths, and 1% high and 13% for 53 coordination numbers. No formation energy or thermal conductivity was compared.", "properties": {"density": {"bar": "met", "least_change_taken_as_resolved": "12%"}, "Young's modulus": {"bar": "missed, with an error in a change of 21% (23% among films), against a bar of 11% and 64% for predicting no change", "least_change_taken_as_resolved": "26%"}, "refractive index": {"bar": "missed, with an error in a change of 4.1% among films, against a bar of 3.5% and 19% for predicting no change", "least_change_taken_as_resolved": "7%"}, "dielectric constant κ": {"bar": "missed, with an error in a change of 37% (45% among films), against a bar of 15% and 90% for predicting no change", "least_change_taken_as_resolved": "57%"}, "Tauc gap": {"bar": "missed, with an error in a change of 23%, against a bar of 9% and 39% for predicting no change", "least_change_taken_as_resolved": "26%"}, "mean bond length": {"bar": "missed, with an error in a change of 2.7% among films, against a bar of 2% and 22% for predicting no change", "least_change_taken_as_resolved": "4%"}, "mean coordination number": {"bar": "missed, with an error in a change of 13% (15% among films), against a bar of 10% and 69% for predicting no change", "least_change_taken_as_resolved": "17%"}}}, "atoms_in_the_cell": {"Hf": 27, "O": 69, "W": 5}, "density_g_per_cm3": 8.492, "youngs_modulus_gpa": 108.513, "mean_coordination": 5.969, "mean_bond_length_angstrom": 2.058, "formation_energy_ev_per_atom": -3.402, "static_dielectric_constant": 16.917, "refractive_index": 2.052, "tauc_gap_ev": 4.439, "bulk_modulus_gpa": 89.92, "shear_modulus_gpa": 41.772, "electronic_dielectric_constant": 4.063, "hse06_gap_between_levels_at_gamma_ev": 4.524, "failures": [], "structure_from_the_learned_potential": {"cubic_cell_side_angstrom": 11.082, "positions_angstrom": {"Hf": [[9.111, 10.754, 0.166], [7.681, 1.844, 2.262], [4.088, 2.196, 0.522], [10.593, 0.811, 6.337], [0.802, 9.633, 1.584], [2.482, 7.568, 10.475], [6.267, 4.668, 10.434], [0.309, 9.841, 9.071], [7.726, 3.001, 5.688], [0.56, 1.985, 1.666], [7.244, 10.885, 7.026], [9.681, 4.486, 3.611], [7.882, 6.789, 2.043], [9.476, 8.458, 6.82], [10.644, 6.52, 0.38], [6.283, 0.422, 10.415], [5.949, 4.259, 2.484], [3.498, 5.961, 4.638], [7.824, 8.081, 9.581], [1.153, 2.399, 9.056], [4.847, 1.806, 5.304], [9.268, 2.975, 10.533], [0.62, 7.331, 4.032], [9.389, 4.982, 8.192], [2.565, 8.242, 7.342], [4.798, 2.532, 8.342], [2.818, 5.043, 1.549]], "O": [[3.065, 9.771, 5.81], [6.21, 3.025, 4.25], [10.112, 10.935, 4.626], [1.281, 0.513, 5.372], [8.708, 7.358, 0.262], [9.576, 1.636, 1.27], [10.085, 8.118, 4.928], [2.059, 6.105, 3.094], [6.262, 6.639, 9.52], [5.955, 0.61, 8.411], [7.594, 5.223, 3.395], [0.167, 7.736, 2.079], [7.656, 0.149, 3.541], [2.333, 9.285, 9.103], [3.498, 1.071, 4.027], [3.857, 9.831, 3.124], [5.821, 8.668, 1.453], [9.548, 9.394, 9.788], [5.022, 4.59, 8.754], [6.089, 2.862, 6.811], [4.702, 7.972, 7.304], [7.575, 9.036, 7.82], [1.793, 3.638, 7.63], [9.672, 5.763, 2.059], [8.542, 1.339, 6.498], [1.367, 0.331, 2.482], [7.725, 3.486, 0.902], [10.282, 3.109, 8.588], [4.419, 5.448, 6.34], [2.128, 7.196, 5.541], [10.998, 5.454, 4.74], [7.171, 9.728, 10.425], [0.538, 8.147, 10.588], [0.041, 3.497, 2.731], [0.278, 2.629, 10.841], [8.513, 1.162, 9.965], [9.773, 10.01, 2.09], [1.382, 9.254, 3.684], [6.85, 6.274, 6.953], [4.185, 4.675, 3.194], [7.859, 4.103, 9.316], [10.008, 5.057, 10.291], [4.534, 0.315, 0.167], [0.197, 10.833, 11.062], [2.296, 4.335, 5.141], [3.103, 2.344, 9.729], [2.693, 9.024, 0.976], [4.564, 4.266, 0.632], [1.529, 5.815, 0.18], [6.434, 5.8, 1.119], [0.098, 5.521, 7.283], [8.096, 9.57, 5.543], [7.367, 0.321, 1.081], [9.146, 7.021, 8.283], [4.588, 7.309, 3.533], [0.709, 0.669, 8.194], [3.682, 1.873, 6.872], [10.957, 2.841, 5.79], [2.408, 2.97, 1.428], [8.778, 4.493, 6.285], [5.935, 0.259, 5.657], [8.743, 2.708, 3.878], [2.967, 6.783, 8.706], [5.661, 2.289, 1.939], [7.964, 8.383, 3.186], [0.463, 8.495, 7.484], [9.865, 10.345, 7.402], [3.776, 6.842, 0.916], [5.736, 2.515, 10.252]], "W": [[2.468, 10.673, 4.392], [0.865, 4.276, 6.201], [4.257, 8.391, 2.096], [8.785, 9.927, 3.83], [5.32, 6.311, 7.705]]}}, "structure_relaxed_by_dft": {"cubic_cell_side_angstrom": 11.019, "positions_angstrom": {"Hf": [[9.04, 10.689, 0.174], [7.586, 1.802, 2.317], [4.03, 2.142, 0.521], [10.532, 0.843, 6.341], [0.807, 9.55, 1.553], [2.488, 7.503, 10.407], [6.203, 4.631, 10.374], [0.314, 9.799, 9.039], [7.678, 2.983, 5.644], [0.524, 1.972, 1.674], [7.235, 10.81, 6.998], [9.617, 4.459, 3.664], [7.822, 6.731, 2.051], [9.415, 8.415, 6.789], [10.575, 6.479, 0.392], [6.23, 0.424, 10.345], [5.908, 4.21, 2.442], [3.506, 5.942, 4.615], [7.778, 8.018, 9.546], [1.135, 2.415, 9.014], [4.821, 1.78, 5.252], [9.181, 2.965, 10.488], [0.634, 7.295, 4.019], [9.316, 4.961, 8.117], [2.586, 8.255, 7.276], [4.74, 2.507, 8.271], [2.795, 4.992, 1.55]], "O": [[3.057, 9.728, 5.744], [6.252, 2.885, 4.117], [10.033, 10.896, 4.638], [1.262, 0.518, 5.332], [8.666, 7.334, 0.294], [9.486, 1.64, 1.287], [10.019, 8.124, 4.868], [2.07, 6.102, 3.076], [6.188, 6.613, 9.493], [5.915, 0.635, 8.338], [7.534, 5.164, 3.398], [0.172, 7.671, 2.065], [7.603, 0.102, 3.519], [2.332, 9.233, 9.061], [3.469, 1.113, 3.949], [3.873, 9.797, 3.083], [5.845, 8.604, 1.408], [9.504, 9.323, 9.74], [4.959, 4.563, 8.712], [5.987, 2.921, 6.7], [4.714, 7.96, 7.22], [7.527, 8.961, 7.793], [1.827, 3.679, 7.626], [9.619, 5.715, 2.076], [8.484, 1.373, 6.508], [1.379, 0.315, 2.477], [7.615, 3.46, 0.9], [10.22, 3.097, 8.51], [4.43, 5.399, 6.292], [2.128, 7.152, 5.534], [10.972, 5.453, 4.741], [7.146, 9.685, 10.35], [0.547, 8.121, 10.557], [0.046, 3.495, 2.74], [0.25, 2.636, 10.792], [8.46, 1.153, 9.889], [9.724, 9.932, 2.079], [1.395, 9.184, 3.637], [6.85, 6.193, 6.982], [4.157, 4.627, 3.191], [7.79, 4.067, 9.24], [9.918, 5.018, 10.232], [4.461, 0.265, 0.121], [0.197, 10.806, 11.009], [2.317, 4.304, 5.102], [3.071, 2.329, 9.666], [2.701, 8.968, 0.95], [4.518, 4.223, 0.63], [1.518, 5.77, 0.168], [6.379, 5.771, 1.106], [0.097, 5.526, 7.271], [8.031, 9.496, 5.531], [7.302, 0.323, 1.074], [9.102, 6.984, 8.266], [4.616, 7.265, 3.499], [0.707, 0.676, 8.156], [3.641, 1.798, 6.816], [10.922, 2.842, 5.761], [2.368, 2.939, 1.428], [8.777, 4.49, 6.154], [5.918, 0.251, 5.62], [8.738, 2.657, 3.885], [3.028, 6.755, 8.626], [5.575, 2.232, 1.898], [7.889, 8.306, 3.205], [0.466, 8.491, 7.422], [9.751, 10.312, 7.373], [3.767, 6.79, 0.906], [5.679, 2.49, 10.188]], "W": [[2.443, 10.649, 4.319], [0.891, 4.283, 6.181], [4.272, 8.352, 2.066], [8.761, 9.827, 3.828], [5.276, 6.285, 7.678]]}}, "run_times": ["melt and quench on the learned potential PET-MAD-S 1.6 (with VASP's single points, to correct its pressure), 6 runs (97 to 101 atoms): 4,442 to 6,595 s each on 4 vCPUs (AMD EPYC, Intel Xeon).", "r²SCAN+rVV10 relaxation in VASP, 6 runs (97 to 101 atoms): 646 to 2,036 s each on 16 vCPUs (AMD EPYC, Intel Xeon).", "r²SCAN response to a field in VASP, 4 runs (97 to 101 atoms): 2,336 to 4,129 s each on 16 vCPUs (AMD EPYC, Intel Xeon).", "r²SCAN+rVV10 force constants in VASP, 4 runs (97 to 101 atoms): 728 to 1,159 s each on 16 vCPUs (AMD EPYC, Intel Xeon).", "r²SCAN+rVV10 elastic constants in VASP, 6 runs (97 to 101 atoms): 962 to 2,688 s each on 16 vCPUs (AMD EPYC, Intel Xeon).", "HSE06 levels in VASP, 4 runs (97 to 101 atoms): 295 to 502 s each on 16 vCPUs (AMD EPYC).", "r²SCAN optical spectrum in VASP, 4 runs (97 to 101 atoms): 484 to 925 s each on 16 vCPUs (AMD EPYC, Intel Xeon)."]}